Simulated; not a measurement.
{"formula": "Li2AgF4", "space_group": "C2/c", "property": "refractive index and optical absorption", "method": {"name": "r²SCAN by independent particles, moved to HSE06's gap, without excitons, local fields, phonons or spin–orbit coupling", "program": "dft", "known_error": "We have no test on magnets, and in our tests on 54 other crystals with direct gaps over 1.2 eV, it missed the refractive index measured below the gap by 3% on average."}, "notes": ["The onsets share the error of HSE06's gap. We have no test on such magnets, and in our tests on 44 magnetic insulators of 3d metals HSE06 missed the measured gap by 0.7 eV on average.", "The remaining notes are on the crystal's structure and ground state.", "r²SCAN can choose the wrong magnetic order, or give one to a crystal that really has none."], "caution": "Some of these results are doubtful; see the notes after them.", "values": {"refractive_index_at_long_wavelengths": 1.63, "electronic_permittivity": 2.65, "refractive_index_at_589_nm": 1.69, "refractive_index_at_589_nm_by_polarisation": {"along b": 1.54, "along c": 1.66, "perpendicular to the bc plane": 1.84}, "birefringence_at_long_wavelengths": 0.23, "birefringence_at_589_nm": 0.296, "abbe_number": 10, "onset_of_direct_absorption_at_1_per_μm_eV": 3.15, "onset_above_band_gap_eV": 0.04, "onset_of_direct_absorption_at_10_per_μm_eV": 3.15, "direct_absorption_at_589_nm_per_μm": 0, "efficiency_of_an_ideal_solar_cell_0.5_μm_thick_by_direct_absorption_percent": 0.8}, "structure": {"cell": {"a": 11.107, "b": 5.766, "c": 4.976, "beta": 106.55}, "sites": [["Li", "4e", 0, 0.1275, 0.25], ["Li", "4e", 0, 0.6173, 0.25], ["Ag", "4c", 0.25, 0.25, 0], ["F", "8f", 0.1025, 0.3748, 0.1439], ["F", "8f", 0.1059, 0.123, 0.6622]], "relaxed_in": "r²SCAN", "starting_structure": "a calculated one from the Materials Project"}, "ground_state": {"method": "r²SCAN", "program": "dft", "energy_above_hull_meV_per_atom": 33, "magnetic_order": "antiferromagnetic"}, "notes_on_the_results": {"notes": ["Every transition is moved up by 1.76 eV, which makes the least direct gap 3.15 eV, as in HSE06. The band gap in HSE06 is 3.11 eV, and without phonons nothing is absorbed between the two.", "The transition across r²SCAN's least direct gap is weak: its Kane energy 2|p|²/m is 0.11 eV, as a mean over polarisations. That is summed over the 2 transitions within about 0.03 eV of the lowest. The first transition at that point whose mean Kane energy is 1 eV or more lies 3.04 eV higher. But absorption is strong just above that gap, so the transition across the least direct gap doesn't describe the edge.", "Up to 10 eV, the mean ε₂, smoothed by 0.1 eV, has a peak of 3.3 at 6.0 eV.", "Sunlight (AM1.5G) offers 1.3 mA/cm² above the band gap of 3.11 eV, of which a film 500 nm thick on a mirror, with no reflection at its front, absorbs 0.3. With only the radiative loss of a perfect absorber with that gap, a film's efficiency would be 0.8%. That is as uncertain as the absorption near the edge.", "The shift exceeds the gap that it corrects, so the strength of the absorption near the edge is uncertain. Where that absorption is strong, the index is uncertain too, even at long wavelengths. In a magnet one shift for all transitions is crude, and those within an ion's own shell, which colour many such crystals, are missing.", "The remaining notes are on the crystal's structure and ground state.", "Without a U, the gap in r²SCAN of a compound with moments on an open d shell can be several times too narrow."]}, "run_times": {"this_property": ["HSE06 single point with band energies (28 atoms, 30 k-points, bands at 9 k-points, spin-polarised): 35 s on 16 vCPUs (AMD EPYC).", "r²SCAN single point with independent-particle optics (28 atoms, 144 k-points, 178 bands, k·p interpolation between the k-points, spin-polarised): 34 s on 16 vCPUs (AMD EPYC).", "r²SCAN single point with independent-particle optics (28 atoms, 144 k-points, 1 k-point for the optics, 35 empty bands, spin-polarised): 81 s on 16 vCPUs (Intel Xeon).", "Together these used 40 vCPU-minutes."]}}